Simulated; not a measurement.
{"formula": "BaGa2Si2O8", "space_group": "C2/c", "property": "point defect", "of": {"defect": "Mg on Ga's site", "site": ["Ga", "8f", 0.1301, 0.434, 0.886]}, "method": {"name": "HSE06 supercell at one k-point, with the atoms held where r²SCAN left them after a search in PBEsol, and corrected for its size", "program": "VASP 6.6.1, with our DFT code for the band gap and the permittivities, and pydefect 0.10.1 for the correction", "known_error": "Only two deep acceptors' levels were checked, which were 0.06 and 0.13 eV deeper than measured; it binds localised holes less deeply than our study in r²SCAN, by up to 2 eV in the widest gaps."}, "notes": ["Charges from +1 to −1 were calculated, in a supercell of 104 atoms whose images lie 12.0 Å apart. There, at one mean-value k-point, away from Γ, VASP relaxed eleven defect structures with PBEsol, and then, with r²SCAN, the best at each charge that the defect held. A relaxation stops, often at its first step in the second functional, once it is predicted to gain under 4 meV more in the first or 8 meV in the second, and that gain is counted. One that runs out of steps may have up to 50 meV left. The size correction (after Kumagai and Oba) uses a static permittivity of 6.3 to 9.7 by axis. Of two sites it is on the one that is lowest at a charge of −1, by 0.08 eV in PBEsol. Its other charges were started only there, and on another site its levels may differ.", "Only the nearest neighbours are listed, so longer bonds may be left out.", "The remaining notes are on the crystal's structure and ground state.", "A real form can lie above another if it is made at high pressure or temperature. DFT can also misrank two forms, as r²SCAN puts rutile above anatase, and hcp Co above bcc.", "The gap in r²SCAN is typically 20 to 30% too narrow, by our tests."], "caution": "Some of these results are doubtful; see the notes after them.", "values": {"host_band_gap_eV": 6.0, "stable_charges": [0, -1], "further_charges_may_be_stable": true, "transition_levels": [{"charges": "0/-1", "above_valence_band_eV": 1.07, "below_conduction_band_eV": 4.93}]}, "structure": {"cell": {"a": 13.497, "b": 13.243, "c": 8.75, "beta": 100.86}, "sites": [["Ba", "8f", 0.1861, 0.2499, 0.2157], ["Ga", "8f", 0.0762, 0.1239, 0.534], ["Ga", "8f", 0.1301, 0.434, 0.886], ["Si", "8f", 0.0766, 0.3621, 0.5204], ["Si", "8f", 0.1444, 0.0706, 0.9046], ["O", "8f", 0.0447, 0.3676, 0.9917], ["O", "8f", 0.0604, 0.1172, 0.9967], ["O", "8f", 0.1072, 0.2496, 0.4689], ["O", "8f", 0.1159, 0.4308, 0.3894], ["O", "8f", 0.1353, 0.051, 0.3984], ["O", "8f", 0.1376, 0.3838, 0.6951], ["O", "8f", 0.1425, 0.1187, 0.7341], ["O", "8f", 0.2499, 0.1159, 0.0043]], "relaxed_in": "r²SCAN", "starting_structure": "a measured one from the Crystallography Open Database"}, "ground_state": {"method": "r²SCAN", "program": "our DFT code", "energy_above_hull_meV_per_atom": 10, "magnetic_order": "none"}, "notes_on_the_results": {"notes": ["VASP then ran HSE06 on two of the defect's structures and on the perfect cell, with the atoms held. Those are the states that were stable in r²SCAN or might become so, and the hybrid hasn't tested any other charge. The valence-band top is the perfect cell's highest level, moved by r²SCAN's step from its k-point to the true top, and the gap of 6.0 eV is HSE06's by our DFT code.", "As the Fermi level rises through the gap, the defect's charge goes from 0 to −1. (0/−1) lies 1.07 eV above the valence-band top and 4.93 eV below the conduction-band bottom. No positive state was found to be stable in the gap (but no starting structure put a second hole into the first one's distortion).", "Counting from the valence-band top, the study from r²SCAN's energies, in the same gap, has (0/−1) at 2.05 eV. That study's energy at a charge of 0 isn't plain r²SCAN's, whose self-interaction tends to spread a carrier. The trapped hole's energy is taken from its orbital, as calculated in the same structure without that carrier.", "At a charge of −1, it has 4 O at 1.89 to 1.93 Å, where Ga had 4 O at 1.80 to 1.84 Å. At a charge of 0, with one unpaired electron and 75% of the atoms' spin on one O, it has 4 O at 1.86 to 2.04 Å, where Ga had 4 O at 1.80 to 1.84 Å.", "With self-interaction taken out, the study in r²SCAN traps a hole 2.05 eV from the valence-band top, at a charge of 0. Methods can differ by half an eV or more on such a carrier, even on one structure.", "HSE06 often makes so wide a gap too narrow, by a few tenths of an eV or, in the widest, by over 2 eV, so levels may lie further from one edge or both than is given, and one just inside the true gap may be missed.", "The remaining notes are on the crystal's structure and ground state.", "The crystal lies 10 meV per atom above another structure of this formula, one built by analogy with a form of BaAl₂Si₂O₈, in space group P2_1/c."]}, "run_times": {"this_property": ["Our DFT code, r²SCAN single point (52 atoms, 18 k-points): 15 s on 16 vCPUs (AMD EPYC).", "Our DFT code, HSE06 single point (52 atoms, 8 k-points): 4.4 min on 32 vCPUs (AMD EPYC).", "Our DFT code, r²SCAN single point with band energies (52 atoms, 30 k-points, bands at 4 k-points): 23 s on 16 vCPUs (AMD EPYC).", "Our DFT code, r²SCAN DFPT Γ-point phonons, permittivity and Born charges with their ground state (52 atoms, 18 k-points, further k-points of its own for the field's response): 5.2 min on 16 vCPUs (Intel Xeon).", "pydefect, finite-size charge corrections, 20 runs: 2 to 5 s each on 4 vCPUs, summing to 54 s.", "Its runs, timed or not, include those on the perfect crystal, and the semilocal search for the defect's structures."]}}